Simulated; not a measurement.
{"formula": "BaLaAuSi3", "space_group": "Fmmm", "property": "electric field gradients and quadrupole couplings", "method": {"name": "r²SCAN", "program": "dft", "known_error": "These runs use's own PAW data, which differ from the ground state's."}, "notes": ["The gradients are for atoms at rest. Vzz is the tensor's principal value of largest size. A coupling is the size of eQVzz/h, for the isotope's tabulated quadrupole moment Q (Stone, IAEA, INDC(NDS)-0833, 2021). A site's number counts its element's sites in the structure's order.", "Spin–orbit coupling is left out, which can move the gradients at and beside Au. In our tests it moved some heavy elements' by next to nothing, and Bi's in Bi₂Se₃ by over half."], "caution": "Some of these results are doubtful; see the notes after them.", "values": {"sites": {"Ba": {"Vzz_1e21_V_per_m2": -5.08, "asymmetry": 0.9, "isotope": "137Ba", "quadrupole_coupling_size_MHz": 29.0, "highest_NQR_line_MHz": 16.3}, "La": {"Vzz_1e21_V_per_m2": -1.65, "asymmetry": 0.03, "isotope": "139La", "quadrupole_coupling_size_MHz": 8.2, "highest_NQR_line_MHz": 1.76}, "Au": {"Vzz_1e21_V_per_m2": 39.7, "asymmetry": 0.15, "Vzz_axis": "along b", "isotope": "197Au", "quadrupole_coupling_size_MHz": 525, "highest_NQR_line_MHz": 263}, "Si1": {"Vzz_1e21_V_per_m2": -1.99, "asymmetry": 0.73}, "Si2": {"Vzz_1e21_V_per_m2": 1.54, "asymmetry": 0.15}}}, "structure": {"cell": {"a": 8.388, "b": 9.402, "c": 14.698}, "sites": [["Ba", "8f", 0.25, 0.25, 0.25], ["La", "8h", 0, 0.2393, 0], ["Au", "8i", 0, 0, 0.336], ["Si", "8i", 0, 0, 0.1598], ["Si", "16n", 0.2456, 0, 0.0794]], "relaxed_in": "r²SCAN", "starting_structure": "a calculated one from the Open Quantum Materials Database"}, "ground_state": {"method": "r²SCAN", "program": "dft", "energy_above_hull_meV_per_atom": 32, "magnetic_order": "none"}, "notes_on_the_results": {"notes": ["By Löwdin's projections in the DFT code, Au's d orbitals hold 9.58 electrons, and dxy + dx²−y² − (dxz + dyz)/2 − dz² is −0.06, with z along the axis of Vzz. These counts move charge from anions to cations, so they compare only between sites with like neighbours, and to about 0.03 electron. A positive imbalance makes Vzz more positive, but uneven p orbitals, which aren't counted, often outweigh it.", "The gradient at Au is less sure than the known error says. Those of linear gold(I) were 11 to 38% too small, and those of square-planar gold(III) up to 1.9 mm/s off, most of all where the measured one is near zero.", "At Ba, La, Si1 and Si2, a coarser mesh of k-points may change the gradient by up to a quarter, or by 0.04 × 10²¹ V/m² where it is small.", "Where the asymmetry is near 1, Vzz's sign and axis say little."]}, "run_times": {"this_property": ["r²SCAN single point with electric field gradients (12 atoms, 720 k-points): 2.2 min on 4 vCPUs (Intel Xeon).", "r²SCAN single point with electric field gradients on a coarser k-mesh as a check (12 atoms, 360 k-points): 78 s on 4 vCPUs (Intel Xeon).", "r²SCAN single point (12 atoms, 360 k-points): 13 s on 16 vCPUs (AMD EPYC).", "Together these used 18 vCPU-minutes."]}}